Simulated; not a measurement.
{"formula": "CoPd2Sn4", "space_group": "R-3m", "property": "magnetic ground state among collinear orders", "method": {"name": "r²SCAN", "program": "dft", "known_error": "On metals of V to Ni other than oxides and halides in our tests, it told rightly whether a magnet has a net moment or is an antiferromagnet in 82 of 96, made strong magnets' net moments 14% too large on average, and gave moments to 13 of 22 that have no magnetic order. Its competing phases and elements may have used any of our builds. Put on one zero, their energies agreed within 0.13 meV per atom in nine of ten, but about one magnetic run in fifty ended in another state."}, "notes": ["The moments are spins alone, and a site's is that within a sphere whose radius is about 0.4 of its atom's shortest bond.", "The values with spin–orbit coupling rest on a further run, with no atom moved and the spins started along c. All the others leave it out.", "r²SCAN puts the magnetic metals Cr, Fe and Co too low in energy beside many of their compounds, so one that has been made can seem unstable, most of all where that element is among its competing phases.", "Plain r²SCAN's moments in the antiferromagnetic metals that we tested were about right where the measured ones are large, but 1 to 2 μB too high where those are about 2 μB or less. Plain r²SCAN also gives moments, small or large, to many metals that have no magnetic order."], "caution": "Some of these results are doubtful; see the notes after them.", "values": {"magnetic_order": "antiferromagnetic", "kind_of_order_is_decided_in_this_method": true, "net_moment_μB_per_formula_unit": 0.0, "site_moments_μB": {"Co": [1.15, -1.15]}, "with_spin_orbit": {"sizes_of_spin_moments_μB": {"Co": 1.14}}, "without_it_on_the_same_k_points": {"sizes_of_spin_moments_μB": {"Co": 1.15}}, "list_of_orders": [{"order": "the ground state's order (spins opposed in 2/3 of the Co–Co pairs at 4.17 Å and 1/3 at 9.69 Å)", "energy_meV_per_magnetic_atom": -17.2}, {"order": "spins opposed in 2/3 of the Co–Co pairs at 4.17 Å and 2/3 at 9.69 Å (0.8 μB on Co)", "energy_meV_per_magnetic_atom": -9.7}, {"order": "no moments", "energy_meV_per_magnetic_atom": 0}]}, "structure": {"cell": {"a": 4.201, "c": 27.893}, "sites": [["Co", "3a", 0, 0, 0], ["Pd", "6c", 0, 0, 0.0934], ["Sn", "6c", 0, 0, 0.1998], ["Sn", "6c", 0, 0, 0.3737]], "relaxed_in": "r²SCAN", "starting_structure": "a calculated one from the Alexandria database"}, "ground_state": {"method": "r²SCAN", "program": "dft", "energy_above_hull_meV_per_atom": 85}, "notes_on_the_results": {"notes": ["By their coarse meshes of k-points, the list's energies can be several meV off.", "Spins are opposed in 2/3 of the Co–Co pairs at 4.20 Å. The spins form alternating (101) layers, 3.6 Å apart. Only some starts reach its moments, and DFT often gives such a metal moments that the real one lacks, so this one's may not be real.", "This is the lowest state found from seven collinear starts. The list's distances and energies, per Co, are from rougher runs with fewer k-points, on the structure relaxed from parallel spins. With the two compared states relaxed and with the full k-points, this state lies 23 meV per Co below the state without moments."]}}